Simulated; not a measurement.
{"reaction": "[TaO(OH)₄(H₂O)]⁻ + C₂H₆O₂ ⇌ [Ta(C₂H₄O₂)(OH)₄]⁻ + 2 H₂O", "what": "Exchange of hydroxide, oxide or water for C₂H₆O₂, to give Ta(V) with 1 × ethylene glycol, at a net charge of −1", "ligand": {"name": "ethylene glycol", "as_a_neutral_molecule": "C₂H₆O₂", "SMILES_without_its_movable_protons,_and_with_its_donors_numbered": "[O-:1]CC[O-:2]"}, "about": "An equilibrium in water at 25 °C and infinite dilution, of the sort that decides what wet etches, cleans and polishes dissolve and keep in solution. A complex here has one central atom, and is given in its lowest form found, with whatever number of bound waters that has. Ions and ligands are crossed to fill series, so many of these species would really precipitate, polymerise or react further, or form too slowly to be seen, and none of that is considered.", "series": ["Exchange of hydroxide, oxide or water for C₂H₆O₂, to give M(V) with 1 × ethylene glycol, at a net charge of −1", "Exchange of hydroxide, oxide or water for L, with a charge of 0, to give Ta(V) with 1 × L, at a net charge of −1", "Exchange of hydroxide, oxide or water for C₂H₆O₂, to give Ta(V) with n × ethylene glycol, at a net charge of −1", "Exchange of hydroxide, oxide or water for C₂H₆O₂, to give Ta(V) with 1 × ethylene glycol, at a net charge of q"], "method": {"solvent": "There are two models of the water, both inside a continuum. The fuller one gives each solute 12 explicit outer waters, beyond any that are bound to its centre. The other has no outer waters. The continuum has no hydrogen bonds, and hydrates small or highly charged ions too weakly, so without outer waters a reaction that neutralises charge is often too favourable by many powers of ten.", "structures": "The learned potential OrbMol-v2, with a cheap continuum and corrections from DFT, searched the number of bound waters, the donors, the protons' places, the shape and the conformation. The lowest forms were then relaxed in B3LYP-D4 by PySCF, in C-PCM water with SMD's radii, with def2-SVP on H to F, def2-TZVP on heavier atoms (less the main groups' f functions), and diffuse functions on N, chalcogens and halogens. They were ranked by their free energy in ωB97M-V, the main method, less 8 kJ/mol for each bound water, which is our estimate of its gain from outer waters. The lowest was given outer waters, as were any close second and any likely form with one or two more bound waters, which may last only among outer ones. The lowest of those was then taken, by that method and the potential's vibrations, or by DFT's own where those were in doubt. It's used in every method. The model with no outer waters uses the form from which that cluster was begun, which needn't be its own lowest. Except under its clusters, a species is described below as it is with no outer waters.", "outer_waters": "The learned potential searched about 250 arrangements of the outer waters on that form, and B3LYP-D4 relaxed the whole of the likeliest cluster in which the solute keeps its protons and ligands. Its vibrations are from one-sided differences of DFT's forces, less the potential's estimate of their anharmonic error. A solute X has the chemical potential of X(H₂O)₁₂, less that of (H₂O)₁₂ at a twelfth of the liquid's concentration. One minimum so stands for the liquid's many arrangements. Bound waters may come off as it relaxes, which leaves more than 12 outer ones, and those further ones are subtracted at water's own chemical potential. The solute's conformation isn't searched again among the waters, so it may keep an inner hydrogen bond that they would really open. A free ligand, or an ion with only water's ligands, usually has the mean of two or three independent searches. Any CCSD(T) value with outer waters is ωB97M-V's, plus what CCSD(T) changes in the reaction without them, in which each proton is for this counted as H₃O⁺ less H₂O. There is none if a species has another form among the waters.", "free_energies": "All methods share the terms for nuclear motion: a rigid rotor with B3LYP-D4's unscaled harmonic vibrations, from differences of its forces, with Grimme's free-rotor entropy for modes under about 100 cm⁻¹. Small imaginary wavenumbers, which waters' nearly free turns often give, count as real. The terms include the spin's multiplicity and the symmetry number, which for a complex and its clusters is that of its donors on the nearest ideal polyhedron, halved if it's chiral and its ligand isn't. A linear complex has the whole molecule's, if that is larger. Other forms, conformers and orbital degeneracy aren't counted. Solutes are at 1 mol/L, and water is the pure liquid.", "stand_ins": "So it searched again, with a closed-shell element standing in for the centre, for the forms and outer waters of [TaO(OH)₄(H₂O)]⁻, and for the forms and outer waters of [Ta(C₂H₄O₂)(OH)₄]⁻. DFT relaxed both results with the real element, and the second was taken if it was clearly lower or a new form.", "energies": "Final energies are single points by PySCF, in the def2-TZVPD basis with density fitting, in SMD's continuum of water at 25 °C, with SMD18's radii for Br and I and at least 2 Å for each metal. Elements past Kr have def2's scalar-relativistic core potentials, and there is no other relativity, no spin–orbit coupling and no counterpoise correction. The second continuum is C-PCM, with 1.2 times the van der Waals radii (1.32 Å for H, and at least 2.4 Å for metals) and no surface tensions. The values in a vacuum are on the same structures. There most ions with two or more negative charges don't bind their last electrons, which only the basis holds in. CCSD(T) is a composite estimate of its basis limit in a vacuum, with ωB97M-V's solvation energy added: Hartree–Fock in quadruple zeta, MP2's correlation extrapolated from triple and quadruple zeta (both by PySCF), and Psi4's DLPNO-CCSD(T) less its local MP2 in triple zeta, with its normal cut-offs, but for a tight one on pairs and looser ones on triples. The bases are jun-cc-pV(n+d)Z for H, B to F and Al to Cl, cc-pwCVnZ for the d block, and aug-cc-pwCVnZ less its highest diffuse shell for the heavier p block, with core potentials from Cu on. The d block's outer cores and the heavier p block's d shells are correlated, and other cores are frozen. On 14 small reactions of ours, the local approximation was 0.014 eV (0.6% of their mean size) from canonical CCSD(T) on average, and at most 0.04 eV (3%), and bound every complex a little too weakly. The local approximation can err more for a metal's oxo ions than for other species. On seven such reactions it was within 0.04 eV of canonical CCSD(T) for four, and off by 1.0, 2.2 and 2.3 powers of ten for the rest, the last being for HMnO₄'s pKa with no outer waters, which it puts at −2.0 against the canonical −4.3 (about 50% off).", "water": "With outer waters, a water molecule's chemical potential is the step from (H₂O)₁₂ to (H₂O)₁₃, by the means of about 16 searches of each. Without them, it's that of one molecule in the continuum, at 55.34 mol/L.", "properties": "Charges, spins and Wiberg's bond orders are of ωB97M-V's orbitals in SMD, in intrinsic atomic orbitals that are built on the free atoms' Hartree–Fock orbitals. The frontier levels are that calculation's too, where the lowest empty one is often a diffuse state, and the dipole is about the centre of mass.", "tests": "Of 464 species that were searched again with twice the starts, 13 came out over 14 kJ/mol lower with outer waters, which is 2.5 powers of ten in a constant, and 13 as much higher. The largest fall was 25 kJ/mol. Of 925 searches of outer waters on ions that had several, 1 ended over 25 kJ/mol above their middle one, or the lower of two. Such a stray is left out, but wouldn't be noticed in a complex with a ligand, which nearly always has only one. In 189 reactions with no outer waters, ωB97M-V/def2-QZVPPD was 2.9 kJ/mol from the main method on average (4.2% of their free energies' mean size). In 189 reactions with no outer waters, ωB97M-V by Psi4 was 0.9 kJ/mol from the main method on average (1.3% of their free energies' mean size).", "runs": "The runs below include those on rival forms, whose warnings needn't apply to the forms that are used."}, "results": [{"model": "with 12 outer waters", "equation": "[TaO(OH)₄(H₂O)]⁻ + C₂H₆O₂ ⇌ [Ta(C₂H₄O₂)(OH)₄]⁻ + 2 H₂O", "known_error": "We found too few measured constants of this sort to check it. As a rough guide, this is the check of our binding constants. Against 553 binding constants that were measured, or follow from measured constants, ωB97M-V's values with 12 outer waters were 2.5 powers of ten off on average (50% of their mean size), with a mean error of +1.8.", "scatter": "Independent searches of one solute's outer waters scatter by about 6 kJ/mol, which here is a standard deviation of about 1.4 in the value.", "log₁₀ K of exchange": {"ωB97M-V": 4.8, "PBE0-D3(BJ)": 5.8, "r²SCAN-D4": 5.9}}, {"model": "with no outer waters", "equation": "[TaO(OH)₄(H₂O)]⁻ + C₂H₆O₂ ⇌ [Ta(C₂H₄O₂)(OH)₄]⁻ + 2 H₂O", "known_error": "We found too few measured constants of this sort to check it. As a rough guide, this is the check of our binding constants. Against 553 binding constants that were measured, or follow from measured constants, ωB97M-V's values with no outer waters were 9.3 powers of ten off on average (185% of their mean size), with a mean error of +9.3.", "log₁₀ K of exchange": {"ωB97M-V": 4.6, "PBE0-D3(BJ)": 4.7, "r²SCAN-D4": 5.2, "LC-ωPBE-D3(BJ)": 5.2}, "in_another_continuum": {"ωB97M-V in C-PCM": 6.4}}], "free_energy's_parts_kJ_per_mol": {"ωB97M-V energy in a vacuum": -83.4, "ωB97M-V SMD solvation": 65.8, "B3LYP-D4 nuclear motion, with spin and symmetry": -8.4, "total with no outer waters": -26.0, "ωB97M-V change to the model with outer waters": -1.5, "total with 12 outer waters": -27.5}, "species": [{"species": "[TaO(OH)₄(H₂O)]⁻", "spin": "singlet", "coordination_number": 6, "shape": "distorted octahedral", "opposite_each_other": ["H₂O and O", "OH and OH", "OH and OH"], "bonds_to_the_centre": [{"donor": "O", "B3LYP-D4_lengths_Å": [1.787], "ωB97M-V_bond_orders": [1.6]}, {"donor": "OH", "B3LYP-D4_lengths_Å": [1.994, 2.007, 2.034, 2.035], "ωB97M-V_bond_orders": [0.76, 0.73, 0.65, 0.65]}, {"donor": "H₂O", "B3LYP-D4_lengths_Å": [2.523], "ωB97M-V_bond_orders": [0.16]}], "ωB97M-V_charges_e": {"Ta": 1.88, "H₂O": 0.1, "OH, on average": -0.53, "O": -0.88}, "most_positive_proton": {"on": "O", "ωB97M-V_charge_e": 0.424, "B3LYP-D4_bond_length_Å": 0.97}, "ωB97M-V_levels_eV": {"highest filled": -10.027, "lowest empty": 0.773}, "ωB97M-V_dipole_D": 13.28, "ωB97M-V_SMD_solvation_energy_kJ_per_mol": -378.6, "CCSD_T1_diagnostic": 0.0188, "B3LYP-D4_zero_point_energy_kJ_per_mol": 201.5, "symmetry_number": 4, "searched": {"relaxations by the learned potential": 528, "constitutions ranked by DFT": 20, "forms that DFT began to relax": 14}, "other_forms": [{"form": "[Ta(OH)₆]⁻", "spin": "singlet", "shape": "octahedral", "donors": {"OH": 6}, "free_energy_above_it_with_no_outer_waters_kJ_per_mol": {"ωB97M-V": -2.2, "PBE0-D3(BJ)": 0.2, "r²SCAN-D4": -2.7, "LC-ωPBE-D3(BJ)": -3.8}}, {"form": "[TaO(OH)₄]⁻", "spin": "singlet", "shape": "trigonal bipyramidal", "donors": {"OH": 4, "O": 1}, "free_energy_above_it_with_no_outer_waters_kJ_per_mol": {"ωB97M-V": -0.4, "PBE0-D3(BJ)": -6.9, "r²SCAN-D4": -1.3, "LC-ωPBE-D3(BJ)": -3.8}}], "forms_compared_with_outer_waters": {"about": "Each is from its own search, and as DFT left it. Their free energies are by ωB97M-V and the learned potential's vibrations, and are unsure by about 10 kJ/mol. ", "forms": [{"form": "[TaO(OH)₄(H₂O)]⁻", "spin": "singlet", "shape": "octahedral", "donors": {"H₂O": 1, "OH": 4, "O": 1}, "free_energy_kJ_per_mol": 0}, {"form": "[Ta(OH)₆]⁻", "spin": "singlet", "shape": "octahedral", "donors": {"OH": 6}, "free_energy_kJ_per_mol": 18}]}, "its_clusters_with_outer_waters": [{"hydrogen_bonds_given_to_the_outer_waters": 6, "hydrogen_bonds_taken_from_them": 7, "ωB97M-V_charge_on_them_e": -0.27, "B3LYP-D4_bonds_to_the_centre_Å": {"O": [1.789], "OH": [1.971, 2.011, 2.039, 2.081], "H₂O": [2.426]}, "ωB97M-V_chemical_potential_less_that_with_no_outer_waters_kJ_per_mol": -10.8}, {"hydrogen_bonds_given_to_the_outer_waters": 4, "hydrogen_bonds_taken_from_them": 7, "ωB97M-V_charge_on_them_e": -0.29, "B3LYP-D4_bonds_to_the_centre_Å": {"O": [1.802], "OH": [1.969, 2.004, 2.025, 2.089], "H₂O": [2.365]}, "ωB97M-V_chemical_potential_less_that_with_no_outer_waters_kJ_per_mol": -11.0}]}, {"species": "C₂H₆O₂", "spin": "singlet", "the_ligands'_movable_protons_are_on": {"alcohol O": 2}, "most_positive_proton": {"on": "O", "ωB97M-V_charge_e": 0.4, "B3LYP-D4_bond_length_Å": 0.97}, "ωB97M-V_most_negative_donor's_charge_e": -0.66, "ωB97M-V_levels_eV": {"highest filled": -10.149, "lowest empty": 1.141}, "ωB97M-V_dipole_D": 3.26, "ωB97M-V_SMD_solvation_energy_kJ_per_mol": -40.4, "CCSD_T1_diagnostic": 0.0103, "B3LYP-D4_zero_point_energy_kJ_per_mol": 222.2, "symmetry_number": 1, "searched": {"relaxations by the learned potential": 132, "constitutions ranked by DFT": 1, "forms that DFT began to relax": 4}, "its_clusters_with_outer_waters": [{"hydrogen_bonds_given_to_the_outer_waters": 2, "hydrogen_bonds_taken_from_them": 3, "ωB97M-V_charge_on_them_e": -0.06, "ωB97M-V_chemical_potential_less_that_with_no_outer_waters_kJ_per_mol": 10.6}, {"hydrogen_bonds_given_to_the_outer_waters": 2, "hydrogen_bonds_taken_from_them": 3, "ωB97M-V_charge_on_them_e": -0.03, "ωB97M-V_chemical_potential_less_that_with_no_outer_waters_kJ_per_mol": 19.2}, {"hydrogen_bonds_given_to_the_outer_waters": 2, "hydrogen_bonds_taken_from_them": 3, "ωB97M-V_charge_on_them_e": -0.04, "ωB97M-V_chemical_potential_less_that_with_no_outer_waters_kJ_per_mol": 11.1}]}, {"species": "[Ta(C₂H₄O₂)(OH)₄]⁻", "spin": "singlet", "coordination_number": 6, "shape": "distorted octahedral", "opposite_each_other": ["OH and OH", "OH and alcohol O of C₂H₄O₂", "OH and alcohol O of C₂H₄O₂"], "bonds_to_the_centre": [{"donor": "alcohol O of C₂H₄O₂", "B3LYP-D4_lengths_Å": [2.005, 2.006], "ωB97M-V_bond_orders": [0.75, 0.74]}, {"donor": "OH", "B3LYP-D4_lengths_Å": [1.99, 1.994, 2.016, 2.02], "ωB97M-V_bond_orders": [0.77, 0.77, 0.71, 0.7]}], "ωB97M-V_charges_e": {"Ta": 1.95, "C₂H₄O₂": -0.96, "OH, on average": -0.5}, "most_positive_proton": {"on": "O", "ωB97M-V_charge_e": 0.398, "B3LYP-D4_bond_length_Å": 0.968}, "ωB97M-V_levels_eV": {"highest filled": -9.547, "lowest empty": 0.908}, "ωB97M-V_dipole_D": 4.77, "ωB97M-V_SMD_solvation_energy_kJ_per_mol": -291.6, "CCSD_T1_diagnostic": 0.0177, "B3LYP-D4_zero_point_energy_kJ_per_mol": 299.9, "symmetry_number": 2, "searched": {"relaxations by the learned potential": 352, "constitutions ranked by DFT": 48, "forms that DFT began to relax": 18}, "other_forms": [{"form": "[Ta(C₂H₅O₂)(OH)₅]⁻", "spin": "singlet", "shape": "octahedral", "donors": {"alcohol O of C₂H₅O₂": 1, "OH": 5}, "the_ligands'_movable_protons_are_on": {"alcohol O": 1}, "free_energy_above_it_with_no_outer_waters_kJ_per_mol": {"ωB97M-V": 16.0, "PBE0-D3(BJ)": 15.5, "r²SCAN-D4": 15.0, "LC-ωPBE-D3(BJ)": 17.6}}, {"form": "[TaO(C₂H₅O₂)(OH)₃(H₂O)]⁻", "spin": "singlet", "shape": "octahedral", "donors": {"alcohol O of C₂H₅O₂": 1, "OH": 3, "O": 1, "H₂O": 1}, "the_ligands'_movable_protons_are_on": {"alcohol O": 1}, "free_energy_above_it_with_no_outer_waters_kJ_per_mol": {"ωB97M-V": 23.8, "PBE0-D3(BJ)": 21.6, "r²SCAN-D4": 22.0, "LC-ωPBE-D3(BJ)": 27.8}}], "B3LYP-D4_harmonic_wavenumbers_cm⁻¹": "84 95 116 125 162 188 222 239 249 270 291 307 318 334 368 429 480 492 509 518 570 603 615 627 637 669 882 924 1068 1085 1131 1238 1246 1354 1376 1464 1467 2992 2996 3054 3062 3811 3816 3823 3827", "B3LYP-D4_atoms_Å": "Ta 0.000 0.000 0.000; O -0.925 -1.481 -0.986; C -2.225 -1.874 -0.587; C -2.322 -1.588 0.914; O -1.603 -0.391 1.142; H -2.978 -1.282 -1.142; H -2.399 -2.941 -0.810; H -1.865 -2.414 1.492; H -3.371 -1.483 1.242; O -0.760 1.358 -1.247; O 1.570 -0.224 -1.201; O 1.137 -1.070 1.281; O 0.355 1.627 1.135; H -0.624 2.306 -1.109; H 2.191 -0.953 -1.067; H 0.744 -1.255 2.146; H 0.761 1.457 1.997", "forms_compared_with_outer_waters": {"about": "Each is from its own search, and as DFT left it. Their free energies are by ωB97M-V and the learned potential's vibrations, and are unsure by about 10 kJ/mol. ", "forms": [{"form": "[Ta(C₂H₄O₂)(OH)₄]⁻", "spin": "singlet", "shape": "octahedral", "donors": {"alcohol O of C₂H₄O₂": 2, "OH": 4}, "free_energy_kJ_per_mol": 0}, {"form": "[Ta(C₂H₅O₂)(OH)₅]⁻", "spin": "singlet", "shape": "octahedral", "donors": {"alcohol O of C₂H₅O₂": 1, "OH": 5}, "the_ligands'_movable_protons_are_on": {"alcohol O": 1}, "free_energy_kJ_per_mol": 19}]}, "its_clusters_with_outer_waters": [{"hydrogen_bonds_given_to_the_outer_waters": 4, "hydrogen_bonds_taken_from_them": 7, "ωB97M-V_charge_on_them_e": -0.33, "B3LYP-D4_bonds_to_the_centre_Å": {"alcohol O of C₂H₄O₂": [2.008, 2.051], "OH": [1.958, 1.998, 2.008, 2.018]}, "ωB97M-V_chemical_potential_less_that_with_no_outer_waters_kJ_per_mol": -16.8}], "the_first_cluster's_B3LYP-D4_atoms_Å": "Ta 0.000 0.000 0.000; O -0.811 -1.455 -1.123; C -2.058 -2.030 -0.762; C -2.182 -1.879 0.751; O -1.640 -0.605 1.074; H -2.871 -1.486 -1.276; H -2.100 -3.088 -1.069; H -1.602 -2.666 1.266; H -3.231 -1.948 1.084; O -0.835 1.508 -0.928; O 1.518 0.114 -1.293; O 1.174 -1.243 1.071; O 0.407 1.337 1.442; H -0.467 2.427 -0.961; H 2.217 -0.563 -1.256; H 1.365 -1.046 2.007; H 0.789 0.989 2.273; O -3.485 2.310 -0.801; H -2.567 1.984 -0.947; H -3.735 1.867 0.045; O -2.450 2.523 3.534; H -1.801 3.064 3.024; H -2.844 3.121 4.186; O 1.527 -2.261 -4.689; H 1.325 -2.634 -3.793; H 1.418 -3.007 -5.296; O 2.681 2.607 -1.203; H 2.298 1.694 -1.227; H 3.261 2.613 -0.427; O 0.312 3.996 -0.877; H 0.127 4.110 0.075; H 1.215 3.600 -0.926; O -3.814 1.009 1.602; H -3.467 1.612 2.295; H -3.038 0.436 1.396; O -0.537 3.733 1.917; H 0.109 4.202 2.466; H -0.145 2.821 1.742; O 1.185 -0.138 3.706; H 1.643 0.170 4.502; H 0.215 -0.147 3.919; O 0.976 -3.228 -2.182; H 0.304 -2.599 -1.818; H 1.776 -3.040 -1.645; O 3.026 -2.278 -0.538; H 2.438 -1.981 0.209; H 3.840 -2.613 -0.135; O -2.803 4.722 0.472; H -2.015 4.436 0.976; H -3.073 3.913 -0.021; O -1.514 -0.145 3.801; H -1.822 0.786 3.842; H -1.566 -0.360 2.838"}], "run_times": ["a search by a learned potential (OrbMol-v2, with a cheap continuum), with single points by B3LYP-D4 in C-PCM water in PySCF, 3 runs (3 to 13 atoms): 18 to 87 s each on 8 vCPUs (AMD EPYC).", "relaxation of the likeliest forms by B3LYP-D4 in C-PCM water, in PySCF, 5 runs (13 to 20 atoms): 68 to 581 s each on 8 vCPUs (AMD EPYC, Intel Xeon).", "a search by a learned potential (OrbMol-v2, with a cheap continuum), with single points and forces by B3LYP-D4 in C-PCM water in PySCF, 2 runs (16 to 23 atoms): 181 to 559 s each on 8 vCPUs (Intel Xeon).", "a search by a learned potential (OrbMol-v2, with a cheap continuum and a closed-shell stand-in for the centre), with single points by B3LYP-D4 in C-PCM water in PySCF (13 atoms): 87 s on 8 vCPUs (AMD EPYC).", "a search by a learned potential (OrbMol-v2, with a cheap continuum and a closed-shell stand-in for the centre), with single points and forces by B3LYP-D4 in C-PCM water in PySCF, 2 runs (16 to 23 atoms): 122 to 396 s each on 8 vCPUs (AMD EPYC, Intel Xeon).", "relaxation of the likeliest forms by B3LYP-D4 in C-PCM water, in PySCF, 3 runs (3 to 10 atoms): 17 to 72 s each on 4 vCPUs (AMD EPYC).", "vibrations by B3LYP-D4 in C-PCM water, in PySCF, 3 runs (3 to 10 atoms): 5 to 181 s each on 4 vCPUs (AMD EPYC, Intel Xeon).", "def2-TZVPD single points in PySCF, in four functionals in SMD water, and in ωB97M-V also in C-PCM and a vacuum, 17 runs (3 to 20 atoms): 11 to 709 s each on 4 vCPUs (AMD EPYC, Intel Xeon).", "vibrations by B3LYP-D4 in C-PCM water, in PySCF, 5 runs (13 to 20 atoms): 173 to 534 s each on 16 vCPUs (AMD EPYC, Intel Xeon).", "a search for forms with more bound waters by a learned potential (OrbMol-v2, with a cheap continuum), with single points by B3LYP-D4 in C-PCM water in PySCF, 2 runs (16 to 23 atoms): 44 to 68 s each on 8 vCPUs (AMD EPYC).", "a search of outer waters by a learned potential (OrbMol-v2, with a cheap continuum), 9 runs (46 to 56 atoms): 451 to 974 s each on 32 vCPUs (AMD EPYC, Intel Xeon).", "relaxation with outer waters by B3LYP-D4 in C-PCM water, in PySCF, 15 runs (46 to 56 atoms): 384 to 1,471 s each on 16 vCPUs (AMD EPYC, Intel Xeon).", "a search of outer waters by a learned potential (OrbMol-v2, with a cheap continuum), with a closed-shell stand-in for the centre, 6 runs (49 to 56 atoms): 1,105 to 1,831 s each on 32 vCPUs (AMD EPYC).", "def2-TZVPD single points in PySCF, in three functionals in SMD water, 8 runs (46 to 53 atoms): 429 to 1,742 s each on 16 vCPUs (AMD EPYC, Intel Xeon).", "vibrations with outer waters by B3LYP-D4 in C-PCM water, in PySCF, 9 runs (46 to 53 atoms): 1,143 to 2,346 s each on 32 vCPUs (AMD EPYC).", "def2-TZVPD single points in PySCF, in three functionals in SMD water (56 atoms): 896 s on 32 vCPUs (Intel Xeon)."]}